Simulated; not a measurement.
{"formula": "AuSbSe", "space_group": "Pca2_1", "property": "refractive index and optical absorption", "method": {"name": "r²SCAN+rVV10 by independent particles, moved to HSE06's gap, without excitons, local fields, phonons or spin–orbit coupling", "program": "dft", "known_error": "In our tests on 54 crystals with direct gaps over 1.2 eV, it missed the refractive index measured below the gap by 3% on average, while Abbe numbers were about a quarter too high, and absorption near the edge was often only half the measured."}, "notes": ["Local fields would lower the index and the absorption most for light polarised perpendicular to its layers. In our tests on four layered semiconductors, that index less the one within the layers was 0.2 to 0.6 too high, so a large birefringence may be half the real one, and a small one many times too small or of the wrong sign. If p, d or f levels of Au and Sb form a band edge, spin–orbit coupling mixes them, which can brighten a weak or forbidden transition, though not one that parity forbids, and can shrink the spread between polarisations.", "Coordinates of k are in the reciprocal axes of the conventional cell.", "The remaining notes are on the crystal's structure and ground state.", "Without spin–orbit coupling, a narrow gap in r²SCAN+rVV10 of a compound of Sb, Te, Hg or Tl can be too wide as well as too narrow."], "caution": "Some of these results are doubtful; see the notes after them.", "values": {"refractive_index_at_long_wavelengths": 4.16, "electronic_permittivity": 17.3, "refractive_index_at_589_nm": 4.53, "refractive_index_at_589_nm_by_polarisation": {"along a": 3.12, "along b": 5.08, "along c": 5.1}, "birefringence_at_long_wavelengths": 0.847, "birefringence_at_589_nm": 1.985, "abbe_number": null, "onset_of_direct_absorption_at_1_per_μm_eV": 0.9, "onset_above_band_gap_eV": 0.29, "onset_of_direct_absorption_at_10_per_μm_eV": 1.45, "direct_absorption_at_589_nm_per_μm": 52, "efficiency_of_an_ideal_solar_cell_0.5_μm_thick_by_direct_absorption_percent": 15.5}, "structure": {"cell": {"a": 8.351, "b": 6.231, "c": 6.003}, "sites": [["Au", "4a", 0.0037, 0.2469, 0], ["Sb", "4a", 0.1064, 0.3674, 0.4002], ["Se", "4a", 0.1006, 0.8681, 0.1133]], "relaxed_in": "r²SCAN+rVV10", "starting_structure": "a calculated one from the Alexandria database"}, "ground_state": {"method": "r²SCAN+rVV10", "program": "dft", "energy_above_hull_meV_per_atom": 31, "magnetic_order": "none"}, "notes_on_the_results": {"notes": ["Every transition is moved up by 0.20 eV, which makes the least direct gap 0.87 eV, as in HSE06. The band gap in HSE06 is 0.61 eV, and without phonons nothing is absorbed between the two.", "The transition across r²SCAN+rVV10's least direct gap, at a point near k = (0, 0.4, 0.29), is weak: its Kane energy 2|p|²/m is 0.31 eV, as a mean over polarisations (0.00 along a, 0.71 along b and 0.21 along c). The first transition at that point whose mean Kane energy is 1 eV or more lies 0.68 eV higher.", "Some polarisation reaches 1 per μm at 0.87 eV, and at 1.06 eV all of them do, a spread of 0.18 eV. By axis, it is first reached at 1.05 eV along a, 0.87 eV along b and 1.06 eV along c.", "Up to 8 eV, the mean ε₂, smoothed by 0.1 eV, has a peak of 22 at 2.0 eV.", "Light of 589 nm lies above the direct gap, so the index there is the real part of a complex one, which we haven't tested and which can change fast with the wavelength. The mean index doesn't rise from 656 nm to 486, where it is 5.24 and 3.61, so it has no Abbe number.", "Sunlight (AM1.5G) offers 62.0 mA/cm² above the band gap of 0.61 eV, of which a film 500 nm thick on a mirror, with no reflection at its front, absorbs 50.6 by direct transitions. With only the radiative loss of a perfect absorber with that gap, a film's efficiency would be 15.5%.", "Spin–orbit coupling, which is left out, narrows the least direct gap by 0.06 eV, and may move the onsets by as much.", "The onsets share the error of HSE06's gap. In our tests on 27 semiconductors to which it gave under 1 eV, HSE06 missed the measured gap by 0.2 eV on average.", "The remaining notes are on the crystal's structure and ground state.", "Another structure of this formula, one built by analogy with a form of AuSbTe, in space group C2/c, lies 30 meV per atom below the crystal."]}, "run_times": {"this_property": ["HSE06 single point with band energies (12 atoms, 64 k-points, bands at 5 k-points): 43 s on 16 vCPUs (AMD EPYC 9R45).", "r²SCAN+rVV10 single point with independent-particle optics (12 atoms, 96 k-points, 48-point k-mesh for the optics, 157 bands, k·p interpolation between the k-points): 3.2 min on 4 vCPUs (Intel Xeon).", "r²SCAN+rVV10 single point with independent-particle optics (12 atoms, 96 k-points, 1 k-point for the optics, 19 empty bands): 2.0 min on 4 vCPUs (Intel Xeon).", "Together these used 32 vCPU-minutes."]}}